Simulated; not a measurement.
{"formula": "C15H10KNO5", "space_group": "P2_1", "property": "band gap", "method": {"name": "HSE06, without phonons or spin–orbit coupling, but for the values that name the coupling", "program": "dft", "known_error": "In our tests on 150 semiconductors to which it gave 1 to 4 eV, HSE06 missed the measured gap by 0.3 eV on average, and was up to about 1 eV too narrow in ionic ones."}, "notes": ["HSE06's band edges were sought on its k-mesh, at points where the ground state's bands lie at or near their edges, and where its own levels pointed to a narrower gap. So a place that symmetry doesn't fix is usually taken from those bands, and is only rough.", "Coordinates of k are in the reciprocal axes of the conventional cell."], "structure": {"cell": {"a": 8.67, "b": 6.501, "c": 11.092, "beta": 99.76}, "sites": [["K", "2a", 0.0807, -0.006, 0.1136], ["C", "2a", 0.0626, 0.4872, 0.3282], ["C", "2a", 0.0664, 0.4833, 0.455], ["C", "2a", 0.2001, 0.484, 0.2814], ["C", "2a", 0.2078, 0.4695, 0.6672], ["C", "2a", 0.2072, 0.4781, 0.5349], ["C", "2a", 0.2588, 0.2749, 0.9089], ["C", "2a", 0.3373, 0.6584, 0.9416], ["C", "2a", 0.346, 0.4805, 0.3605], ["C", "2a", 0.349, 0.4788, 0.489], ["C", "2a", 0.3577, 0.4567, 0.8765], ["C", "2a", 0.3681, 0.9771, 0.4764], ["C", "2a", 0.3705, 0.9795, 0.6031], ["C", "2a", 0.4934, 0.4773, 0.5696], ["C", "2a", 0.4897, 0.4813, 0.3169], ["C", "2a", 0.4968, 0.4753, 0.7023], ["O", "2a", 0.0873, 0.4568, 0.7103], ["O", "2a", 0.1808, 0.3001, 0.9928], ["O", "2a", 0.1872, 0.7495, 0.9168], ["O", "2a", 0.2729, 0.1104, 0.8517], ["O", "2a", 0.3803, 0.9735, 0.2243], ["N", "2a", 0.3531, 0.4741, 0.7438], ["H", "2a", 0.0406, 0.9842, 0.5068], ["H", "2a", 0.0488, 0.995, 0.7329], ["H", "2a", 0.1984, 0.482, 0.1831], ["H", "2a", 0.2064, 0.8934, 0.8917], ["H", "2a", 0.2581, 0.9757, 0.4129], ["H", "2a", 0.2628, 0.9833, 0.6401], ["H", "2a", 0.3688, 0.6252, 0.0397], ["H", "2a", 0.4244, 0.7666, 0.9177], ["H", "2a", 0.4787, 0.4126, 0.9111], ["H", "2a", 0.4902, 0.487, 0.2193]], "relaxed_in": "r²SCAN+rVV10", "starting_structure": "a measured one from the Crystallography Open Database"}, "values": {"band_gap_eV": 2.93, "gap_type": "indirect", "valence_top_at": "zone-boundary point k = (0.5, 0, 0)", "conduction_bottom_at": "zone-boundary point k = (0, 0, 0.5)", "least_direct_gap_eV": 2.97, "least_direct_gap_at": "near k = (0.2, 0, −0.31)", "band_gap_with_spin_orbit_eV": 2.93}, "ground_state": {"method": "r²SCAN+rVV10", "program": "dft", "energy_above_hull_meV_per_atom": 175, "band_gap_eV": 2.19, "magnetic_order": "none"}, "notes_on_the_results": {"notes": ["Spin–orbit coupling doesn't change the gap in r²SCAN on this structure, and so is taken not to change HSE06's."]}, "run_times": {"this_property": ["HSE06 single point with band energies (64 atoms, 18 k-points, bands at 7 k-points): 87 s on 32 vCPUs (AMD EPYC).", "r²SCAN single point, 2 runs (64 atoms): 16 s (18 k-points) and 31 s (60 k-points) on 16 vCPUs (AMD EPYC).", "r²SCAN single point with band energies, 2 runs (64 atoms, 18 k-points): 27 s (bands at 27 k-points) and 37 s (bands at 54 k-points) on 16 vCPUs (AMD EPYC).", "r²SCAN+SOC single point with band energies (64 atoms, 18 k-points, with a search for the band edges over many further k-points): 3.4 min on 16 vCPUs (AMD EPYC).", "Together these used 2.2 vCPU-hours.", "Of these, the runs added for a study of the band edges with spin–orbit coupling (methods run: r²SCAN, r²SCAN+SOC) used 83 vCPU-minutes.", "A calculation may also rest on runs that weren't added for it."]}}